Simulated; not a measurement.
{"formula": "Ba6Nd2Ti4O17", "space_group": "P6_3/mmc", "property": "Bader charges", "method": {"name": "r²SCAN, with Bader's analysis of the density", "program": "our DFT code", "known_error": "In our tests on ten compounds of lanthanides with 4f in the core, our DFT code's charge on the lanthanide was 0.03 to 0.08 e higher than VASP's, and no other element's differed by more."}, "notes": ["Sites are numbered by element in the order of the structure's list, and are given only where an element's atoms differ by 0.05 e or more.", "A Bader charge is not an oxidation state: in a salt it's usually smaller, and in an alloy it also counts how the atoms share the space.", "Our own script averages the atoms' charges, and gives any maximum of the density on a bond between two like atoms of a non-metal or metalloid to those atoms.", "The remaining notes are on the crystal's structure and ground state.", "Nd is calculated as trivalent, with its 4f electrons held in the core, so their moment and levels are left out. Its PAW file is pslibrary's, regenerated with an added f projector that was set by agreement with VASP.", "The gap in r²SCAN is usually too narrow, but the 4f levels that are left out, above all Pr's and Tb's, can really lie inside a wide gap, and make the real one narrower still."], "values": {"mean_charges_e": {"Ba": 1.59, "Nd": 2.17, "Ti": 2.25, "O": -1.34}, "charges_of_unlike_sites_e": {"Ba1": 1.64, "Ba2": 1.59, "Ba3": 1.57, "Ba4": 1.58, "Ti1": 2.31, "Ti2": 2.19, "O1": -1.27, "O2": -1.37, "O3": -1.35, "O4": -1.35}, "mean_basin_volumes_Å3": {"Ba": 24.3, "Nd": 16.0, "Ti": 7.5, "O": 15.5}}, "structure": {"cell": {"a": 6.003, "c": 30.245}, "sites": [["Ba", "2a", 0, 0, 0], ["Ba", "2b", 0, 0, 0.25], ["Ba", "4f", "1/3", "2/3", 0.0888], ["Ba", "4f", "1/3", "2/3", 0.6869], ["Nd", "4e", 0, 0, 0.1262], ["Ti", "4f", "1/3", "2/3", 0.2044], ["Ti", "4f", "1/3", "2/3", 0.5518], ["O", "4f", "1/3", "2/3", 0.0067], ["O", "6h", 0.4817, 0.9634, 0.25], ["O", "12k", 0.1701, 0.3402, 0.5742], ["O", "12k", 0.1783, 0.3566, 0.1712]], "relaxed_in": "r²SCAN", "starting_structure": "a measured one from the Crystallography Open Database"}, "ground_state": {"method": "r²SCAN", "program": "our DFT code", "energy_above_hull_meV_per_atom": 19, "magnetic_order_without_4f_moments": "none"}, "run_times": {"this_property": ["Our DFT code, r²SCAN single point with Bader charges (58 atoms, 72 k-points): 56 s on 16 vCPUs (AMD EPYC)."]}}